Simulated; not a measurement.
{"formula": "Ho2RhIn8", "space_group": "P4/mmm", "property": "relaxed structure and formation energy", "method": {"name": "r²SCAN", "program": "our DFT code", "known_error": "On compounds of trivalent lanthanides with 4f in the core in our tests, it missed measured volumes by 1.5% and five formation enthalpies by 0.1 eV per atom on average. Its competing phases and elements may have used one too. Put on one zero, their energies agreed within 0.13 meV per atom in nine of ten, but about one magnetic run in fifty ended in another state."}, "notes": ["A learned potential took the relaxation's first steps, and DFT finished it. No distortion of lower symmetry was looked for, except any that an order of spins or orbitals brings, so the crystal may be unstable against one.", "The hull is built from a list of measured and predicted phases of these elements, in the same method. Most of those were relaxed by a learned potential and then loosely by DFT, which in a few left the potential's cell as it was.", "The states at the Fermi level are averaged over about 0.1 eV.", "A label such as In1 counts that element's sites, in the structure's order.", "The formation energy is relative to hcp Ho (taken without spin, though weak 5d moments would lower it by about 20 meV per atom), fcc Rh and tetragonal In.", "Our list of phases has no other structure of this formula, so none was compared.", "Ho is calculated as trivalent, with its 4f electrons held in the core, so their moment and levels are left out. Its PAW file is pslibrary's, regenerated with an added f projector that was set by agreement with VASP.", "Holding 4f in the core leaves false steps in formation energy from one lanthanide to the next. The energy above the hull mostly cancels these steps. A frozen 4f shell overstates the lanthanides' contraction. In our r²SCAN tests against measured cells, insulators' volumes were typically 2% too large with Pr or Nd and 1 to 2% too small with Dy to Tm, against 0.5% too large with Y, La or Lu."], "structure": {"cell": {"a": 4.605, "c": 12.014}, "sites": [["Ho", "2g", 0, 0, 0.3098], ["Rh", "1a", 0, 0, 0], ["In", "2e", 0, 0.5, 0.5], ["In", "2h", 0.5, 0.5, 0.3081], ["In", "4i", 0, 0.5, 0.1237]], "relaxed_in": "r²SCAN", "before_relaxation": {"source": "a calculated one from the Open Quantum Materials Database", "space_group": "P4/mmm", "cell": {"a": 4.615, "c": 12.082}, "sites": [["Ho", "2g", 0, 0, 0.3099], ["Rh", "1a", 0, 0, 0], ["In", "2e", 0, 0.5, 0.5], ["In", "2h", 0.5, 0.5, 0.3087], ["In", "4i", 0, 0.5, 0.1246]]}}, "values": {"formation_energy_eV_per_atom": -0.53, "energy_above_hull_meV_per_atom": 0, "band_gap_eV": 0.0, "states_at_fermi_level_per_eV_per_atom": 0.36, "unenhanced_sommerfeld_coefficient_mJ_per_K2_per_mol_of_atoms": 0.85, "density_g_per_cm3": 8.81, "volume_Å3_per_atom": 23.16, "magnetic_order_without_4f_moments": "none", "dimensions_of_bonding": 3, "is_polar": false, "nearest_neighbours_Å": {"Rh–In": 2.74, "In–In": 2.97, "Ho–In": 3.21}, "neighbours": {"Ho": "12 In (4 at 3.21, 4 at 3.24 and 4 at 3.26 Å)", "Rh": "8 In at 2.74 Å [cube]", "In1": "4 Ho at 3.24 Å and 8 In at 3.26 Å [cuboctahedron]", "In2": "8 In (4 at 3.20 and 4 at 3.26 Å) and 4 Ho at 3.26 Å [cuboctahedron]", "In3": "2 Rh at 2.74 Å, 7 In (1 at 2.97, 2 at 3.20 and 4 at 3.26 Å) and 2 Ho at 3.21 Å"}, "shortest_distances_of_other_pairs_Å": {"Ho–Rh": 3.72}, "lowest_mixture_of_other_formulas": [{"formula": "HoRhIn5", "space_group": "P4/mmm", "share_of_atoms": 0.636, "formation_energy_eV_per_atom": -0.534, "structure_is_from": "the Materials Project"}, {"formula": "HoIn3", "space_group": "Pm-3m", "share_of_atoms": 0.364, "formation_energy_eV_per_atom": -0.515, "structure_is_from": "the Materials Project"}], "energy_above_that_mixture_meV_per_atom": -3}, "notes_on_the_results": {"notes": ["The relaxed crystal is itself among the listed phases, one built by analogy with a form of Ho₂CoIn₈.", "No moments survive from a start with parallel spins."]}, "run_times": {"relaxation_and_ground_state": ["The learned potential PET-OMat, first guess at the structure, which DFT may not use (11 atoms): 10 s on 4 vCPUs (Intel Xeon).", "Our DFT code, r²SCAN single point, 4 runs (11 atoms): from 13 s (32 k-points, spin-polarised) to 28 s (384 k-points) on 4 vCPUs (AMD EPYC), summing to 77 s.", "Our DFT code, r²SCAN relaxation, 2 runs (11 atoms): 9 s (144 k-points, 5 steps) and 12 s (384 k-points, 4 steps) on 16 vCPUs (AMD EPYC).", "Our DFT code, r²SCAN single point with band energies (11 atoms, 196 k-points, bands at 101 k-points): 12 s on 16 vCPUs (AMD EPYC).", "Together these used 15 vCPU-minutes."]}}